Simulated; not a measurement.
{"formula": "MgCdS2", "space_group": "Pna2_1", "property": "phonon spectrum", "method": {"name": "harmonic phonons by finite displacements in r²SCAN", "program": "The DFT code for the forces and phonopy 4.13 for the interpolation, with our own scripts for the force constants and sums", "known_error": "In our tests of r²SCAN on insulators without moments, the highest optical frequency at Γ, without any longitudinal shift, was typically 1.3% from the measured one (91 crystals) and the entropy at 298 K 1.2% (62), with nine in ten within about 6 and 4%, but one soft polar mode was 30% too low."}, "notes": ["The force constants are from frozen waves at 8 distinct wavevectors, on a superlattice that is at least 13 Å across.", "The LO–TO splitting is from Born charges and ε∞ found by perturbation theory with r²SCAN.", "The optical frequencies at Γ are without the shift of the longitudinal modes.", "The sums over the modes are given whether or not the crystal survives to each temperature, and leave out anharmonicity and thermal expansion.", "An instability between the calculated wavevectors could be missed, as could a weak one to a uniform strain.", "The Debye temperature is that of a Debye spectrum with the same mean frequency, and can lie far from the usual one, which rests on the sound waves.", "The dispersion's lines are in the reciprocal axes of the conventional cell, and run from Γ up to the wave that doubles the primitive cell. A point with * is interpolated, which is least sure for the lowest branches, and can make a real mode imaginary. At ζ = 0 the longitudinal modes have their shift for that direction.", "Wavevectors q are in the reciprocal axes of the conventional cell.", "The remaining notes are on the crystal's structure and ground state.", "The gap in r²SCAN is typically 20 to 30% too narrow, by our tests."], "structure": {"cell": {"a": 7.085, "b": 8.175, "c": 6.623}, "sites": [["Mg", "4a", 0.0823, 0.1255, 0], ["Cd", "4a", 0.0853, 0.6244, 0.0002], ["S", "4a", 0.0766, 0.1184, 0.37], ["S", "4a", 0.0893, 0.6317, 0.3858]], "relaxed_in": "r²SCAN", "starting_structure": "a calculated one from the Alexandria database"}, "values": {"has_imaginary_modes": false, "highest_frequency_cm-1": 397, "optical_frequencies_at_gamma_cm-1": [51, 52, 54, 64, 68, 76, 76, 83, 90, 108, 114, 122, 123, 135, 169, 170, 207, 207, 213, 214, 225, 252, 253, 257, 259, 264, 265, 267, 271, 272, 280, 286, 289, 317, 324, 332, 333, 338, 340, 341, 342, 344, 346, 349, 351], "highest_longitudinal_frequency_at_gamma_cm-1": 397, "frequencies_at_zone_boundary_cm-1": {"q = (1/2, 0, 0)": [41, 41, 47, 47, 53, 53, 67, 67, 75, 75, 79, 79, 119, 119, 124, 124, 137, 137, 190, 190, 211, 211, 213, 213, 255, 255, 257, 257, 265, 265, 275, 275, 279, 279, 289, 289, 326, 326, 327, 327, 339, 339, 341, 341, 346, 346, 378, 378], "q = (0, 1/2, 0)": [42, 42, 43, 43, 68, 68, 74, 74, 81, 81, 86, 86, 114, 114, 128, 128, 133, 133, 194, 194, 210, 210, 215, 215, 251, 251, 261, 261, 269, 269, 272, 272, 275, 275, 285, 285, 326, 326, 330, 330, 337, 337, 342, 342, 346, 346, 381, 381], "q = (0, 0, 1/2)": [43, 43, 43, 43, 56, 56, 57, 57, 74, 74, 74, 74, 112, 112, 116, 116, 141, 141, 195, 195, 210, 210, 226, 226, 255, 255, 256, 256, 265, 265, 274, 274, 280, 280, 292, 292, 334, 334, 335, 335, 336, 336, 344, 344, 347, 347, 369, 369], "q = (0, 1/2, 1/2)": [50, 50, 55, 55, 58, 58, 69, 69, 75, 75, 81, 81, 113, 113, 124, 124, 145, 145, 180, 180, 214, 214, 222, 222, 250, 250, 261, 261, 264, 264, 276, 276, 280, 280, 285, 285, 331, 331, 332, 332, 341, 341, 345, 345, 354, 354, 370, 370], "q = (1/2, 0, 1/2)": [52, 52, 52, 52, 62, 62, 62, 62, 71, 71, 71, 71, 108, 108, 108, 108, 171, 171, 171, 171, 215, 215, 215, 215, 253, 253, 253, 253, 270, 270, 270, 270, 289, 289, 289, 289, 334, 334, 334, 334, 342, 342, 342, 342, 361, 361, 361, 361], "q = (1/2, 1/2, 0)": [53, 53, 54, 54, 61, 61, 69, 69, 78, 78, 86, 86, 122, 122, 124, 124, 146, 146, 175, 175, 211, 211, 213, 213, 258, 258, 261, 261, 268, 268, 270, 270, 279, 279, 279, 279, 323, 323, 327, 327, 342, 342, 345, 345, 356, 356, 372, 372], "q = (1/2, 1/2, 1/2)": [55, 55, 55, 55, 65, 65, 67, 67, 78, 78, 79, 79, 110, 110, 114, 114, 174, 174, 176, 176, 208, 208, 210, 210, 249, 249, 256, 256, 265, 265, 272, 272, 283, 283, 284, 284, 338, 338, 339, 339, 348, 348, 349, 349, 354, 354, 355, 355]}, "dispersion_cm-1": {"(ζ, 0, 0)": {"ζ = 0": [0, 0, 0, 51, 52, 54, 64, 68, 76, 76, 83, 90, 108, 117, 122, 123, 135, 169, 170, 207, 207, 213, 215, 225, 252, 253, 257, 259, 265, 267, 271, 272, 280, 283, 286, 295, 317, 324, 333, 333, 338, 340, 341, 342, 344, 346, 349, 397], "ζ = 1/4*": [25, 25, 49, 54, 57, 58, 62, 68, 69, 77, 80, 82, 107, 113, 121, 122, 133, 165, 178, 199, 209, 211, 214, 220, 252, 253, 258, 260, 264, 267, 273, 275, 278, 282, 284, 294, 320, 325, 328, 331, 338, 340, 341, 344, 345, 346, 359, 392], "ζ = 1/2": [41, 41, 47, 47, 53, 53, 67, 67, 75, 75, 79, 79, 119, 119, 124, 124, 137, 137, 190, 190, 211, 211, 213, 213, 255, 255, 257, 257, 265, 265, 275, 275, 279, 279, 289, 289, 326, 326, 327, 327, 339, 339, 341, 341, 346, 346, 378, 378]}, "(0, ζ, 0)": {"ζ = 0": [0, 0, 0, 51, 52, 54, 64, 68, 76, 76, 83, 90, 108, 114, 122, 123, 137, 169, 170, 207, 213, 214, 215, 225, 252, 253, 257, 259, 264, 267, 269, 272, 272, 280, 288, 289, 317, 332, 333, 336, 338, 340, 341, 342, 346, 349, 351, 392], "ζ = 1/4*": [22, 23, 48, 52, 56, 63, 69, 72, 74, 76, 82, 88, 110, 114, 125, 125, 134, 150, 183, 203, 212, 212, 213, 221, 251, 252, 259, 262, 265, 269, 270, 271, 273, 279, 287, 287, 321, 331, 332, 332, 336, 338, 342, 342, 346, 346, 365, 389], "ζ = 1/2": [42, 42, 43, 43, 68, 68, 74, 74, 81, 81, 86, 86, 114, 114, 128, 128, 133, 133, 194, 194, 210, 210, 215, 215, 251, 251, 261, 261, 269, 269, 272, 272, 275, 275, 285, 285, 326, 326, 330, 330, 337, 337, 342, 342, 346, 346, 381, 381]}, "(0, 0, ζ)": {"ζ = 0": [0, 0, 0, 51, 52, 54, 64, 68, 76, 76, 83, 90, 108, 114, 122, 125, 135, 169, 170, 207, 211, 213, 214, 225, 252, 253, 257, 264, 265, 267, 271, 271, 277, 280, 286, 289, 324, 329, 332, 333, 338, 340, 342, 344, 346, 349, 351, 388], "ζ = 1/4*": [26, 26, 50, 50, 56, 58, 59, 68, 68, 71, 79, 82, 107, 114, 115, 122, 124, 168, 182, 203, 209, 212, 219, 224, 253, 253, 258, 261, 263, 268, 270, 274, 279, 283, 284, 291, 327, 331, 335, 337, 339, 340, 343, 346, 347, 347, 351, 383], "ζ = 1/2": [43, 43, 43, 43, 56, 56, 57, 57, 74, 74, 74, 74, 112, 112, 116, 116, 141, 141, 195, 195, 210, 210, 226, 226, 255, 255, 256, 256, 265, 265, 274, 274, 280, 280, 292, 292, 334, 334, 335, 335, 336, 336, 344, 344, 347, 347, 369, 369]}}, "density_of_states": {"bin_width_cm-1": 20, "percent_of_modes": [0, 1, 9, 12, 3, 6, 4, 2, 2, 3, 8, 1, 7, 12, 6, 0, 10, 12, 3, 1]}, "mean_frequency_cm-1": 211, "mean_frequency_by_element_cm-1": {"Mg": 259, "Cd": 98, "S": 242}, "debye_temperature_of_the_mean_frequency_K": 404, "widest_gap_cm-1": 22, "branch_groups": [{"branches": 12, "range_cm-1": [0, 92], "kinetic_energy_percent": {"Cd": 75, "S": 19}}, {"branches": 12, "range_cm-1": [106, 226], "kinetic_energy_percent": {"S": 48, "Mg": 35, "Cd": 16}}, {"branches": 12, "range_cm-1": [248, 295], "kinetic_energy_percent": {"S": 88}}, {"branches": 12, "range_cm-1": [317, 397], "kinetic_energy_percent": {"Mg": 55, "S": 45}}], "zero_point_energy_meV_per_atom": 39.2, "vibrational_free_energy_meV_per_atom": {"50 K": 38, "100 K": 35, "200 K": 17, "298 K": -10, "600 K": -134, "1000 K": -358}, "vibrational_entropy_J_per_K_mol_atoms": {"50 K": 4.1, "100 K": 10.6, "200 K": 22.2, "298 K": 30.7, "600 K": 47.2, "1000 K": 59.7}, "isochoric_heat_capacity_J_per_K_mol_atoms": {"50 K": 6.4, "100 K": 12.9, "200 K": 20.1, "298 K": 22.5, "600 K": 24.3, "1000 K": 24.7}, "isochoric_specific_heat_at_298_K_J_per_g_K": 0.448, "mean_on_site_force_constant_N_per_m": {"Mg": 111, "Cd": 95, "S": 125}, "rms_displacement_along_one_axis_at_298_K_Å": {"Mg": 0.117, "Cd": 0.127, "S": 0.112}, "rms_displacement_along_one_axis_at_0_K_Å": {"Mg": 0.06, "Cd": 0.046, "S": 0.054}, "rms_displacement_by_axis_at_298_K_Å": {"Mg": {"a": 0.115, "b": 0.115, "c": 0.12}, "Cd": {"a": 0.126, "b": 0.124, "c": 0.13}, "S": {"a": 0.111, "b": 0.11, "c": 0.114}}}, "ground_state": {"method": "r²SCAN", "program": "dft", "energy_above_hull_meV_per_atom": 11, "magnetic_order": "none"}, "notes_on_the_results": {"notes": ["The zone's boundary is listed only where a wave doubles the cell. The softest mode there has 70% of its kinetic energy on Cd and 24% on S, and moves the atoms mostly along b. Cd moves furthest."]}, "run_times": {"this_property": ["r²SCAN single point (16 atoms, 4×4×4 k-mesh): 43 s on 4 vCPUs (AMD EPYC).", "r²SCAN single point, 109 runs: from 10 s (16 atoms, 4×4×4 k-mesh) to 32 s (32 atoms, 32 k-points) on 16 vCPUs (AMD EPYC), summing to 39 min.", "r²SCAN DFPT permittivity and Born charges with their ground state (16 atoms, 48 k-points, further k-points of its own for the field's response): 39 s on 16 vCPUs (AMD EPYC).", "phonopy, phonon spectrum and thermal properties from given force constants (16 atoms): 4 s on 4 vCPUs (Intel Xeon).", "phonopy, phonon density of states from given force constants (16 atoms): 2 s on 4 vCPUs (Intel Xeon).", "phonopy, phonon dispersion from given force constants (16 atoms): 1 s on 4 vCPUs (Intel Xeon).", "Together these used 11 vCPU-hours."]}}